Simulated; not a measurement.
{"formula": "RbCdMnCl5", "space_group": "C2/c", "property": "refractive index and optical absorption", "method": {"name": "r²SCAN+U+rVV10 by independent particles, moved to HSE06's gap, without excitons, local fields, phonons or spin–orbit coupling", "program": "dft", "known_error": "We have no test on magnets, and in our tests on 54 other crystals with direct gaps over 1.2 eV, it missed the refractive index measured below the gap by 3% on average."}, "notes": ["In a magnet one shift for all transitions is crude, and those within an ion's own shell, which colour many such crystals, are missing.", "The onsets share the error of HSE06's gap. We have no test on such salts of divalent manganese, and in our tests on ten ionic halides without moments, to which it gave 4 to 6 eV, HSE06 was 1.1 to 2.6 eV narrower than the measured band gap.", "The remaining notes are on the crystal's structure and ground state.", "In our tests on five chlorides and bromides, the gap in r²SCAN with a U was up to 1.5 eV too narrow.", "r²SCAN+U+rVV10 can choose the wrong magnetic order, or give one to a crystal that really has none."], "values": {"refractive_index_at_long_wavelengths": 1.71, "electronic_permittivity": 2.93, "refractive_index_at_589_nm": 1.74, "refractive_index_at_589_nm_by_polarisation": {"at 11° from a": 1.72, "along b": 1.74, "at 10° from c": 1.75}, "birefringence_at_long_wavelengths": 0.03, "birefringence_at_589_nm": 0.033, "abbe_number": 36, "onset_of_direct_absorption_at_1_per_μm_eV": 4.75, "onset_above_band_gap_eV": 0.23, "onset_of_direct_absorption_at_10_per_μm_eV": 5.41, "direct_absorption_at_589_nm_per_μm": 0, "efficiency_of_an_ideal_solar_cell_0.5_μm_thick_by_direct_absorption_percent": 0.0}, "structure": {"cell": {"a": 8.716, "b": 11.975, "c": 9.292, "beta": 111.07}, "sites": [["Rb", "4e", 0, 0.3485, 0.25], ["Cd", "4a", 0, 0, 0], ["Mn", "4e", 0, 0.6856, 0.25], ["Cl", "4e", 0, 0.0794, 0.25], ["Cl", "8f", 0.1154, 0.2022, 0.606], ["Cl", "8f", 0.1864, 0.4281, 0.9466]], "relaxed_in": "r²SCAN+U+rVV10 (U = 1.7 eV on Mn)", "starting_structure": "a calculated one from the Alexandria database"}, "ground_state": {"method": "r²SCAN+U+rVV10", "program": "dft", "energy_above_hull_meV_per_atom": 52, "magnetic_order": "antiferromagnetic"}, "notes_on_the_results": {"notes": ["Every transition is moved up by 0.77 eV, which makes the least direct gap 4.52 eV, as in HSE06. That is also its band gap.", "The transition across r²SCAN+U+rVV10's least direct gap is forbidden or nearly so: its Kane energy 2|p|²/m is under 0.01 eV. The first transition at that point whose mean Kane energy is 1 eV or more lies 0.35 eV higher.", "Some polarisation reaches 1 per μm at 4.68 eV, and at 4.88 eV all of them do, a spread of 0.20 eV. The first polarisation lies nearly perpendicular to the bc plane and the last along b, 90° apart.", "Up to 12 eV, the mean ε₂, smoothed by 0.1 eV, has peaks of 0.62 at 5.4 eV, 2.6 at 7.2 eV and 3.7 at 9.2 eV."]}, "run_times": {"this_property": ["HSE06 single point with band energies (32 atoms, 8 k-points, bands at 4 k-points, spin-polarised): 92 s on 32 vCPUs (Intel Xeon).", "r²SCAN+U+rVV10 single point with independent-particle optics (32 atoms, 48 k-points, 24-point k-mesh for the optics, 338 bands, k·p interpolation between the k-points, spin-polarised): 5.4 min on 16 vCPUs (Intel Xeon).", "r²SCAN+U+rVV10 single point with independent-particle optics (32 atoms, 48 k-points, 1 k-point for the optics, 98 empty bands, spin-polarised): 2.1 min on 16 vCPUs (Intel Xeon).", "Together these used 2.8 vCPU-hours."]}}